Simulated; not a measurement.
{"formula": "PdPt14Sn", "space_group": "Amm2", "property": "relaxed structure and formation energy", "method": {"name": "r²SCAN", "program": "dft", "known_error": "On alloys and other crystals with few anions or none in our tests, it missed measured formation enthalpies by 0.05 eV per atom and volumes by 1.5% on average. Its competing phases and elements may have used any of our builds. Put on one zero, their energies agreed within 0.13 meV per atom in nine of ten, but about one magnetic run in fifty ended in another state."}, "notes": ["DFT took every step of the relaxation. No distortion of lower symmetry was looked for, except any that an order of spins or orbitals brings, so the crystal may be unstable against one.", "The values with spin–orbit coupling rest on a further run, with no atom moved. All the others leave it out.", "The hull is built from a list of measured and predicted phases of these elements, in the same method. Most of those were relaxed by a learned potential and then loosely by DFT, which in a few left the potential's cell as it was.", "In our tests the cohesive energies of 22 transition metals missed by 0.4 eV per atom on average, and a compound carries its elements' errors in proportion.", "The states at the Fermi level are averaged over about 0.1 eV.", "A label such as Pt1 counts that element's sites, in the structure's order.", "The formation energy is relative to fcc Pd (ferromagnetic in r²SCAN, unlike the real metal; the moments lower that metal by about 10 meV per Pd atom), fcc Pt and grey Sn.", "Our list of phases has no other structure of this formula, so none was compared.", "r²SCAN puts grey tin, the reference for Sn, about 0.1 eV per atom too far below white tin, the metal (against the real difference in Mehl et al., arXiv:2010.07168). So a metal's formation energy can be about 0.1 eV too high for each Sn atom, as our fit to measured intermetallics also finds, with a wide scatter. That changes its energy above the hull only where elemental Sn is a competing phase."], "caution": "Some of these results are doubtful; see the notes after them.", "values": {"formation_energy_eV_per_atom": -0.071, "energy_above_hull_meV_per_atom": 41, "cohesive_energy_eV_per_atom": 5.5, "band_gap_eV": 0.0, "states_at_fermi_level_per_eV_per_atom": 1.51, "unenhanced_sommerfeld_coefficient_mJ_per_K2_per_mol_of_atoms": 3.56, "density_g_per_cm3": 19.75, "volume_Å3_per_atom": 15.53, "magnetic_order": "none", "formation_energy_with_spin_orbit_eV_per_atom": -0.067, "band_gap_with_spin_orbit_eV": 0.0, "states_at_fermi_level_with_spin_orbit_per_eV_per_atom": 1.35, "dimensions_of_bonding": 3, "is_polar": true, "nearest_neighbours_Å": {"Pt–Pt": 2.76, "Pd–Sn": 2.77}, "neighbours": {"Pd": "2 Sn at 2.77 Å and 10 Pt at 2.77 to 2.83 Å [anticuboctahedron]", "Pt1, Pt2 and Pt6": "12 Pt at 2.77 to 2.84 Å [anticuboctahedron]", "Pt3": "11 Pt at 2.77 to 2.84 Å and 1 Sn at 2.82 Å [cuboctahedron]", "Pt4": "11 Pt at 2.77 to 2.83 Å and 1 Pd at 2.82 Å [cuboctahedron]", "Pt5": "8 Pt at 2.76 to 2.83 Å, 2 Sn at 2.77 and 2.79 Å and 2 Pd at 2.77 and 2.78 Å [anticuboctahedron]", "Pt7": "10 Pt at 2.76 to 2.83 Å, 1 Pd at 2.83 Å and 1 Sn at 2.83 Å [cuboctahedron]", "Sn": "2 Pd at 2.77 Å and 10 Pt at 2.77 to 2.83 Å [anticuboctahedron]"}, "lowest_mixture_of_other_formulas": [{"formula": "Pt", "share_of_atoms": 0.75}, {"formula": "Pt2PdSn", "space_group": "P4/mmm", "share_of_atoms": 0.25, "formation_energy_eV_per_atom": -0.448, "structure_is_from": "OQMD"}], "energy_above_that_mixture_meV_per_atom": 41, "lower_form_from_a_second_start": {"space_group": "Cmmm", "cell": {"a": 5.457, "b": 9.586, "c": 9.607}, "sites": [["Pd", "2a", 0, 0, 0], ["Pt", "2c", 0.5, 0, 0.5], ["Pt", "2d", 0, 0, 0.5], ["Pt", "4e", 0.25, 0.25, 0], ["Pt", "4f", 0.25, 0.25, 0.5], ["Pt", "8n", 0, 0.2485, 0.2502], ["Pt", "8o", 0.2504, 0, 0.2506], ["Sn", "2b", 0.5, 0, 0]]}}, "structure": {"cell": {"a": 9.316, "b": 5.535, "c": 9.64}, "sites": [["Pd", "2a", 0, 0, 0], ["Pt", "2b", 0.5, 0, 0.1702], ["Pt", "2b", 0.5, 0, 0.6699], ["Pt", "4c", 0.2491, 0, 0.3345], ["Pt", "4c", 0.25, 0, 0.835], ["Pt", "4d", 0, 0.2492, 0.7505], ["Pt", "4e", 0.5, 0.2501, 0.42], ["Pt", "8f", 0.2496, 0.2494, 0.0851], ["Sn", "2a", 0, 0, 0.5012]], "relaxed_in": "r²SCAN", "before_relaxation": {"source": "a calculated one from the Alexandria database", "space_group": "Amm2", "cell": {"a": 9.367, "b": 5.593, "c": 9.727}, "sites": [["Pd", "2a", 0, 0, 0], ["Pt", "2b", 0.5, 0, 0.1662], ["Pt", "2b", 0.5, 0, 0.6663], ["Pt", "4c", 0.2497, 0, 0.3322], ["Pt", "4c", 0.2501, 0, 0.8331], ["Pt", "4d", 0, 0.249, 0.7507], ["Pt", "4e", 0.5, 0.2498, 0.4162], ["Pt", "8f", 0.2501, 0.2494, 0.0832], ["Sn", "2a", 0, 0, 0.5009]]}}, "notes_on_the_results": {"notes": ["Started from a learned potential's guess instead, DFT relaxes the crystal into another form, with space group Cmmm and 15.70 Å³ per atom, which is 18 meV per atom lower, and which the energy above the hull doesn't count.", "Neighbours in that form: Pd has 2 Sn at 2.73 Å and 8 Pt (4 at 2.76 and 4 at 2.77 Å). Pt1, Pt2, Pt4 and Pt5 have 10 Pt at 2.73 to 2.77 Å. Pt3 has 6 Pt (2 at 2.73 and 4 at 2.76 Å), 2 Pd at 2.76 Å and 2 Sn at 2.76 Å. Pt6 has 8 Pt at 2.72 to 2.77 Å, 1 Sn at 2.77 Å and 1 Pd at 2.77 Å. Sn has 2 Pd at 2.73 Å and 8 Pt (4 at 2.76 and 4 at 2.77 Å).", "The other values and the later notes are of the crystal, and not of that form.", "No lower state came from starting with parallel or opposed spins.", "Spin–orbit coupling's change in the states at the Fermi level is so large that it may come from a sharp peak in the density of states, and is then unreliable."]}, "run_times": {"relaxation_and_ground_state": ["The learned potential PET-MAD, first guess at the structure, which DFT may not use (16 atoms): 17 s on 4 vCPUs (AMD EPYC).", "r²SCAN single point, 5 runs (16 atoms): from 42 s (144 k-points, light settings) to 92 s (48 k-points, spin-polarised) on 4 vCPUs (Intel Xeon), summing to 5.3 min.", "r²SCAN single point, 39 runs: from 18 s (16 atoms, 144 k-points, spin-polarised, light settings) to 2.0 min (16 atoms, 128 k-points, spin-polarised, light settings) on 16 vCPUs (Intel Xeon), summing to 26 min.", "r²SCAN relaxation, 7 runs (16 atoms): from 21 s (180 k-points, 5 steps) to 3.7 min (864 k-points, 4 steps) on 16 vCPUs (Intel Xeon), summing to 7.7 min.", "r²SCAN single point with band energies (16 atoms, 180 k-points, bands at 154 k-points): 53 s on 16 vCPUs (Intel Xeon).", "r²SCAN single point with density of states (16 atoms, 108 k-points, 864-point k-mesh for the density of states): 32 s on 16 vCPUs (Intel Xeon).", "r²SCAN+SOC single point with density of states (16 atoms, 108 k-points, 864-point k-mesh for the density of states): 2.2 min on 16 vCPUs (Intel Xeon).", "Together these used 10 vCPU-hours."]}}